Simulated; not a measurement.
{"formula": "Au8Zn2Ge", "space_group": "Cm", "property": "band gap", "method": {"name": "HSE06, without phonons or spin–orbit coupling", "program": "dft", "known_error": "In our tests HSE06 closed several narrow gaps, of up to 0.3 eV, and an optical one of 0.75 eV. A zero can also be false where the real crystal has a lower symmetry."}, "values": {"band_gap_eV": 0.0, "band_gap_with_spin_orbit_eV": null}, "structure": {"cell": {"a": 7.933, "b": 10.904, "c": 4.761, "beta": 111.82}, "sites": [["Au", "2a", 0, 0, 0], ["Au", "2a", 0.2957, 0, 0.7937], ["Au", "4b", 0.021, 0.2768, 0.9347], ["Au", "4b", 0.2138, 0.3659, 0.5473], ["Au", "4b", 0.3297, 0.1411, 0.3144], ["Zn", "4b", 0.0299, 0.1489, 0.4622], ["Ge", "2a", 0.6782, 0, 0.0379]], "relaxed_in": "r²SCAN", "starting_structure": "a calculated one from the Alexandria database"}, "ground_state": {"method": "r²SCAN", "program": "dft", "energy_above_hull_meV_per_atom": 42, "band_gap_eV": 0.0, "band_gap_with_spin_orbit_eV": 0.0, "magnetic_order": "none"}, "notes_on_the_results": {"notes": ["HSE06 with spin–orbit coupling wasn't run, since so plain a metal would have no gap with it either."]}, "run_times": {"this_property": ["HSE06 single point with band energies (11 atoms, 90 k-points, bands at 12 k-points): 84 s on 16 vCPUs (AMD EPYC)."]}}